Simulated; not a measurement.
{"formula": "Ba3GdFe2O9", "space_group": "P3m1", "property": "magnetic ground state among collinear orders", "method": {"name": "r²SCAN+U (U = 2.5 eV on Fe)", "program": "dft", "known_error": "On oxides and halides with a U in our tests, it told rightly whether a magnet has a net moment or is an antiferromagnet in 158 of 184, missed measured ordered moments by 0.3 μB on average, and gave an order to 10 of 11 that really have none. Its competing phases and elements may have used any of our builds. Put on one zero, their energies agreed within 0.13 meV per atom in nine of ten, but about one magnetic run in fifty ended in another state."}, "notes": ["The moments are spins alone, and a site's is that within a sphere whose radius is about 0.4 of its atom's shortest bond.", "A label such as Gd1 counts that element's sites, in the structure's order.", "In our tests on oxides, the gap in r²SCAN with a U missed measured ones by 0.5 eV on average, and was about as often too wide as too narrow."], "caution": "Some of these results are doubtful; see the notes after them.", "values": {"magnetic_order": "ferrimagnetic", "kind_of_order_is_decided_in_this_method": false, "net_moment_μB_per_formula_unit": 8.0, "magnetisation_T": 0.44, "site_moments_μB": {"Gd1": 6.8, "Gd2": 6.76, "Fe4": 3.76, "Fe2": 2.99, "Fe1": -2.63, "Fe3": -2.71, "O4": 0.09, "O6": 0.07, "O2": -0.06}, "list_of_orders_from_another_structure_or_filling": [{"order": "spins opposed in all of the Fe–Fe pairs at 2.63 Å, none at 5.69 Å, all of the Gd–Gd pairs at 7.22 Å and none of the Fe–Gd pairs at 4.08 Å", "energy_meV_per_magnetic_atom": -5.5}, {"order": "spins opposed in all of the Fe–Fe pairs at 2.63 Å, 2/3 at 5.69 Å, all of the Gd–Gd pairs at 7.22 Å and 1/3 of the Fe–Gd pairs at 4.08 Å", "energy_meV_per_magnetic_atom": -0.2}, {"order": "parallel spins", "energy_meV_per_magnetic_atom": 0}, {"order": "the ground state's order (spins opposed in all of the Fe–Fe pairs at 2.63 Å, none at 5.69 Å, none of the Gd–Gd pairs at 7.22 Å and half of the Fe–Gd pairs at 4.08 Å)", "energy_meV_per_magnetic_atom": 9.1}, {"order": "Fe opposed to Gd (spins opposed in none of the Fe–Fe pairs at 2.63 Å, none at 5.69 Å, none of the Gd–Gd pairs at 7.22 Å and all of the Fe–Gd pairs at 4.08 Å)", "energy_meV_per_magnetic_atom": 32}]}, "structure": {"cell": {"a": 5.84, "c": 14.449}, "sites": [["Ba", "1a", 0, 0, 0], ["Ba", "1a", 0, 0, 0.4988], ["Ba", "1b", "1/3", "2/3", 0.1508], ["Ba", "1b", "1/3", "2/3", 0.8541], ["Ba", "1c", "2/3", "1/3", 0.3417], ["Ba", "1c", "2/3", "1/3", 0.6595], ["Gd", "1a", 0, 0, 0.2484], ["Gd", "1a", 0, 0, 0.7495], ["Fe", "1b", "1/3", "2/3", 0.409], ["Fe", "1b", "1/3", "2/3", 0.5891], ["Fe", "1c", "2/3", "1/3", 0.0905], ["Fe", "1c", "2/3", "1/3", 0.907], ["O", "3d", 0.1797, 0.8203, 0.6554], ["O", "3d", 0.1807, 0.8193, 0.3423], ["O", "3d", 0.4763, 0.5237, 0.4963], ["O", "3d", 0.5202, 0.4798, 0.0102], ["O", "3d", 0.8187, 0.1813, 0.1637], ["O", "3d", 0.8269, 0.1731, 0.8383]], "relaxed_in": "r²SCAN+U (U = 2.5 eV on Fe)", "starting_structure": "a guess, made by putting other elements into another crystal's structure, and relaxing or resizing it with learned potentials"}, "ground_state": {"method": "r²SCAN+U", "program": "dft", "energy_above_hull_meV_per_atom": 11}, "notes_on_the_results": {"notes": ["By their coarse meshes of k-points, the list's energies can be several meV off.", "The runs in the list of orders had another structure, spin state or filling of the orbitals than the ground state, so their energies don't measure the coupling of its spins.", "The crystal's relaxation began in space group P6_3/mmc with 30 atoms in the primitive cell, and didn't keep that symmetry.", "The magnetic order is undecided, since the lowest states are too close to rank with confidence. One of them has opposed spins and no net moment, and the values are for another. Fe spins are opposed in all of the Fe1–Fe2 pairs at 2.60 Å and in all of the Fe3–Fe4 pairs at 2.65 Å.", "No state is clearly lower than this one, of those found from 22 collinear starts. The list's distances and energies, per Gd or Fe atom, are from rougher runs with fewer k-points, on the structure to which parallel spins first relaxed. The comparison of the orders puts this state 15.8 meV per Gd or Fe atom below parallel spins. The order that is lowest in the list ends 49 meV per Gd or Fe atom above this one. It seems to lack the change of structure that this one has. So that difference may be no coupling of the spins, and the pattern of the opposed spins is in doubt. The comparison of the orders leaves out another run of the search, which is antiferromagnetic, with a net 0.0 μB per formula unit, and lies 0.9 meV per Gd or Fe atom below this state. The list leaves out further states, from +10.0 up.", "This order ends lower than in the list, after a relaxation that shifts atoms by up to 0.14 Å.", "Parallel spins gain 38 meV per Gd or Fe atom in a state that another run of the search reached, and that their final run lacks. The comparison of the orders is with that run. So the difference isn't counted as a coupling of the spins, and parallel ones may lie lower still.", "The electrons with a U may settle in several states, and this is the lowest that a search found in this cell."]}}